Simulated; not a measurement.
{"formula": "AgMnO2", "space_group": "Cmcm", "property": "Bader charges", "method": {"name": "r²SCAN+U (U = 1.7 eV on Mn), with Bader's analysis of the density", "program": "our DFT code", "known_error": "In our tests on over 100 crystals, our DFT code's and VASP's mean charges of an element differed by 0.01 e in the median, and by about 0.3 e at most, in perchlorates, where our DFT code's match a calculation with all the electrons."}, "notes": ["A Bader charge is not an oxidation state: in a salt it's usually smaller, and in an alloy it also counts how the atoms share the space.", "Our own script averages the atoms' charges, and gives any maximum of the density on a bond between two like atoms of a non-metal or metalloid to those atoms.", "The remaining notes are on the crystal's structure and ground state.", "In our tests on oxides, the gap in r²SCAN with a U missed measured ones by 0.5 eV on average, and was about as often too wide as too narrow.", "r²SCAN+U can choose the wrong magnetic order, or give one to a crystal that really has none.", "With a U, an order of the d orbitals can distort a crystal far more than it really does."], "caution": "The crystal's structure or ground state is in some doubt; see the notes after the results.", "values": {"mean_charges_e": {"Ag": 0.54, "Mn": 1.82, "O": -1.18}, "mean_basin_volumes_Å3": {"Ag": 18.6, "Mn": 8.1, "O": 11.9}}, "structure": {"cell": {"a": 2.901, "b": 5.603, "c": 12.427}, "sites": [["Ag", "4c", 0, 0.3718, 0.25], ["Mn", "4a", 0, 0, 0], ["O", "8f", 0, 0.3632, 0.0823]], "relaxed_in": "r²SCAN+U (U = 1.7 eV on Mn)", "starting_structure": "a calculated one from the Materials Project"}, "ground_state": {"method": "r²SCAN+U", "program": "our DFT code", "energy_above_hull_meV_per_atom": 0, "magnetic_order": "antiferromagnetic"}, "notes_on_the_results": {"notes": ["The remaining notes are on the crystal's structure and ground state.", "The crystal's relaxation began in space group P6_3/mmc with 8 atoms in the primitive cell, and didn't keep that symmetry.", "Against the structure on which the magnetic orders were first compared, the lowest one's relaxation strains the crystal by up to 5.6% and shifts atoms by up to 0.20 Å."]}, "run_times": {"this_property": ["Our DFT code, r²SCAN+U single point with Bader charges (32 atoms, 256 k-points, spin-polarised): 1.9 min on 16 vCPUs (AMD EPYC)."]}}